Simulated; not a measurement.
{"formula": "Sr3Al2P4", "space_group": "C2/c", "property": "point defect", "of": {"defect": "C on P's site", "site": ["P", "8f", 0.1608, 0.0789, 0.5789]}, "method": {"name": "HSE06 supercell at one k-point, with the atoms held where r²SCAN left them after a search in PBEsol, and corrected for its size", "program": "VASP 6.6.1, with our DFT code for the band gap and the permittivities, and pydefect 0.10.1 for the correction", "known_error": "Only two deep acceptors' levels were checked, which were 0.06 and 0.13 eV deeper than measured."}, "notes": ["VASP then ran HSE06 on six of the defect's structures and on the perfect cell, with the atoms held. Those are the states that were stable in r²SCAN or might become so, and the hybrid hasn't tested any other charge. The valence-band top is the perfect cell's highest level, moved by r²SCAN's step from its k-point to the true top, and the gap of 2.0 eV is HSE06's by our DFT code.", "Only the nearest neighbours are listed, so longer bonds may be left out.", "The remaining notes are on the crystal's structure and ground state.", "The gap in r²SCAN is typically 20 to 30% too narrow, by our tests."], "caution": "Some of these results are doubtful; see the notes after them.", "structure": {"cell": {"a": 13.199, "b": 10.184, "c": 6.682, "beta": 91.21}, "sites": [["Sr", "4e", 0, 0.0983, 0.25], ["Sr", "8f", 0.1226, 0.3692, 0.5427], ["Al", "8f", 0.2051, 0.1231, 0.9197], ["P", "8f", 0.1186, 0.3225, 0.0237], ["P", "8f", 0.1608, 0.0789, 0.5789]], "relaxed_in": "r²SCAN", "starting_structure": "a calculated one from the Materials Project"}, "values": {"host_band_gap_eV": 1.98, "stable_charges": null, "transition_levels": [{"charges": "+2/0", "above_valence_band_eV": null, "below_conduction_band_eV": null}, {"charges": "0/-1", "above_valence_band_eV": 0.5, "below_conduction_band_eV": 1.47}]}, "ground_state": {"method": "r²SCAN", "program": "our DFT code", "energy_above_hull_meV_per_atom": 0, "magnetic_order": "none"}, "notes_on_the_results": {"notes": ["Charges from +3 to −1 were calculated, in a supercell of 54 atoms whose images lie 10.2 Å apart. There, at one mean-value k-point, away from Γ, VASP relaxed 19 defect structures with PBEsol, and then, with r²SCAN, the best at each charge that the defect held. A relaxation stops, often at its first step in the second functional, once it is predicted to gain under 4 meV more in the first or 8 meV in the second, and that gain is counted. One that runs out of steps may have up to 50 meV left. The size correction (after Kumagai and Oba) uses a static permittivity of 13.3 to 17.2 by axis. Of two sites it is on the one that is lowest at a charge of −1, by 0.59 eV in PBEsol. Its other charges were started only there, and on another site its levels may differ.", "The study in r²SCAN has these doubts. The closed shell at a charge of +1 came out unstable beside a stable open one, from whose structure it wasn't started. So a lower form or spin of it may have been missed, and its energy and levels aren't settled. The hybrid ran only on its structures, so a level beside a charge of +1 isn't settled here either.", "As the Fermi level rises through the gap, the defect's charge seems to go from +2 to 0, then −1. (+2/0) isn't settled, and came out 0.32 eV above the valence-band top and 1.66 eV below the conduction-band bottom. It takes more than one electron at once (negative U), and there the charge +1 lies 0.51 eV higher. (0/−1) lies 0.50 eV above the valence-band top and 1.47 eV below the conduction-band bottom.", "Counting from the valence-band top, the study from r²SCAN's energies, in the same gap, has (+2/0) at 0.27 eV; (0/−1) at 0.58 eV. Not all of that study's levels are settled.", "At a charge of −1, it has 2 Al at 1.99 Å and 4 Sr at 2.85 to 2.90 Å, where P had 2 Al at 2.39 Å and 4 Sr at 3.01 to 3.03 Å. At a charge of 0, with one unpaired electron and 70% of the atoms' spin on one C, it has 2 Al at 2.02 Å and 4 Sr at 2.80 to 3.12 Å, where P had 2 Al at 2.39 Å and 4 Sr at 3.01 to 3.03 Å. At a charge of +2, with one unpaired electron and 54% of the atoms' spin on one C, it has 1 P at 1.85 Å, 2 Al at 2.01 to 2.04 Å and 2 Sr at 2.98 to 3.19 Å, where P had 2 Al at 2.39 Å and 4 Sr at 3.01 to 3.03 Å (of which 2 Sr are now 4.09 Å away), and lies 1.2 Å off the site, and one P atom has moved 0.9 Å towards the defect's site.", "The remaining notes are on the crystal's structure and ground state.", "Learned potentials relaxed some other structures of this formula and put them higher, and DFT didn't calculate them, so one may still be lower."]}, "run_times": {"this_property": ["Our DFT code, r²SCAN single point (18 atoms, 24 k-points): 9 s on 4 vCPUs (AMD EPYC).", "Our DFT code, HSE06 single point (18 atoms, 36 k-points): 84 s on 32 vCPUs (AMD EPYC).", "Our DFT code, r²SCAN single point with band energies (18 atoms, 50 k-points, bands at 4 k-points): 13 s on 4 vCPUs (AMD EPYC).", "Our DFT code, r²SCAN DFPT Γ-point phonons, permittivity and Born charges with their ground state (18 atoms, 32 k-points, further k-points of its own for the field's response): 81 s on 16 vCPUs (AMD EPYC).", "pydefect, finite-size charge corrections, 30 runs: 2 to 4 s each on 4 vCPUs (AMD EPYC), summing to 78 s.", "Its runs, timed or not, include those on the perfect crystal, and the semilocal search for the defect's structures."]}}